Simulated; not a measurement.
{"conductor": "TiN (rock salt)", "boundary": "Σ7 (111) twist boundary", "disorientation_deg": 38.2, "series": ["The resistance of grain boundaries in TiN (rock salt): twist on (111)", "The resistance of the Σ7 (111) twist boundary in cubic conductors"], "method": "Landauer transmission at zero bias between two semi-infinite perfect crystals, from plane-wave PAW DFT in our DFT code, in r²SCAN, PBEsol and LAK (the meta-GGA of Lebeda, Aschebrock and Kümmel), all on one structure. The junction's potential comes from a slab of 280 atoms, with about 15 Å or more of each crystal, k-points that span 57 Å or more, Fermi–Dirac occupations at 300 K and no search for lower electronic states. Each crystal's potential comes from a bulk run of its own. The plane waves fade out smoothly around 510 eV in r²SCAN, 480 eV in PBEsol and 570 eV in LAK. The conductance per area, G, is averaged over the electrons' energies at 300 K, with the atoms at rest, and is summed over 371 inequivalent k-points in r²SCAN, which the program refined. With G₁ and G₂ the perfect crystals' ballistic conductances, the specific resistance is 1/G − (1/G₁ + 1/G₂)/2, a formula that takes the arriving electrons' directions to be randomised. 1 fΩ m² is 10⁻¹⁵ Ω m². In r²SCAN, PBEsol and LAK we left out the program's second self-consistent run, at 300 K and on refined k-points.", "structure_found_by": "The clean boundary is flat, ordered and at 0 K. 1,866 trials on interatomic potentials, ranked by the learned potential PET-MAD, proposed its forms, at the crystal's own composition. r²SCAN relaxed the best in a periodic bicrystal, whose boundaries are about 14 Å apart, and this is the lowest that ended soundly, or the simplest that ties with it. It was then set between two perfect crystals at r²SCAN's lattice, which were held at the offset of that bicrystal's grains, and r²SCAN relaxed the 20 Å between them again, in a slab with about 7 Å or more of each.", "tests": "On 15 ordered grain boundaries in 11 conductors, 25 Å of each crystal in the slab changed the resistance by at most 0.5%. Relaxing a region about 10 Å thicker around each of those boundaries changed its resistance by at most 2%. As a second code, SIESTA with TBtrans repeated 200 of our smaller ordered boundaries in PBEsol, on the same structures and by the same formula. Of those, 95 had a guest, and 183 were drawn at random. It gave no result on 2 more. Our DFT code's whole resistance differed from SIESTA's by a median 1.3%, and by at most 20%.", "lab_check": "We found no usable measurement of the resistance of a boundary or fault in such a compound. On elemental metals' clean boundaries this method missed its lab check, as in earlier studies, since real polycrystals resisted up to several times as much.", "doubts": ["Some of these results are doubtful; see the notes after them."], "results": {"r²SCAN": {"specific_resistance_fOhm_m2": 0.924, "conductance_per_fOhm_m2": 0.595, "perfect_crystal's_ballistic_conductance_per_fOhm_m2": 1.32, "percent_of_channels_reflected": 55.0, "percent_that_must_reflect_for_want_of_a_channel_at_the_same_wavevector_of_this_cell": 3.0, "program's_estimate_of_the_k_sum's_error_in_the_conductance_percent": 0.5}, "PBEsol": {"specific_resistance_fOhm_m2": 0.901, "conductance_per_fOhm_m2": 0.6033, "perfect_crystal's_ballistic_conductance_per_fOhm_m2": 1.32, "percent_of_channels_reflected": 54.3, "percent_that_must_reflect_for_want_of_a_channel_at_the_same_wavevector_of_this_cell": 2.0, "program's_estimate_of_the_k_sum's_error_in_the_conductance_percent": 0.6}, "LAK": {"specific_resistance_fOhm_m2": 0.937, "conductance_per_fOhm_m2": 0.5908, "perfect_crystal's_ballistic_conductance_per_fOhm_m2": 1.32, "percent_of_channels_reflected": 55.3, "percent_that_must_reflect_for_want_of_a_channel_at_the_same_wavevector_of_this_cell": 3.0, "program's_estimate_of_the_k_sum's_error_in_the_conductance_percent": 0.4}}, "range_across_methods_as_percent_of_their_mean": 3.9, "resistivity_that_one_such_boundary_across_a_line_every_10_nm_would_add_uOhm_cm": {"r²SCAN": 9.24, "PBEsol": 9.01, "LAK": 9.37}, "copper_calculated_likewise": {"boundary": "Σ5 (210)[001] symmetric tilt boundary", "specific_resistance_fOhm_m2": {"r²SCAN": 0.142, "PBEsol": 0.14, "LAK": 0.146}, "this_boundary's_over_that": {"r²SCAN": 6.5, "PBEsol": 6.4, "LAK": 6.4}}, "the_boundary": {"about": "In r²SCAN, for the clean boundary in the periodic bicrystal. A bond joins unlike atoms within 2.64 Å. An atom is disturbed if its neighbours lie, as a root mean square, over a tenth of the shortest bond from their places in either grain.", "lattice_constants_A": [4.232, 4.232, 4.232], "energy_J_m2": 1.746, "excess_volume_A3_per_A2": 0.23, "repeat's_area_A2": 54.3, "the_boundary's_plane_is": "no mirror or glide plane", "disturbed_atoms_per_nm2": 51.6, "net_bonds_missing_per_nm2": 11.1, "shortest_distances_A": {"bicrystal": {"N–N": 2.68, "N–Ti": 1.88, "Ti–Ti": 2.71}, "bulk": {"N–N": 2.99, "N–Ti": 2.12, "Ti–Ti": 2.99}}}, "its_electrons": {"method": "r²SCAN", "percent_reflected_at_0.15_eV_below_the_Fermi_level_at_it_and_0.15_eV_above": [56, 55, 54], "least_and_most_Bader_charge_e": {"between_the_crystals": {"N": [-1.88, -1.65], "Ti": [1.66, 1.92]}, "in_the_lower_crystal": {"N": -1.83, "Ti": 1.83}}}, "structure": {"repeat_in_the_plane_A": [[7.9177, 0.0, 0.0], [3.9588, 6.8569, 0.0]], "lower_crystal": {"fills_the_heights_below_A": 3.856, "vectors_A": [[0.5655, -2.9387, 0.0], [2.8277, -0.9796, 0.0], [1.1311, -1.3061, 2.4435]], "atoms_A": [["Ti", 7.069, 4.408, 3.245], ["N", 7.069, 4.408, 6.91]]}, "atoms_between_A": [["N", 5.939, 5.712, 4.474], ["N", 8.766, 4.735, 4.475], ["N", 3.677, 3.755, 4.474], ["N", 6.505, 2.776, 4.474], ["N", 1.415, 1.796, 4.474], ["N", 4.241, 0.816, 4.475], ["N", 11.028, 6.694, 4.472], ["Ti", 8.205, 3.1, 5.702], ["Ti", 3.11, 2.125, 5.709], ["Ti", 5.941, 1.143, 5.701], ["Ti", 0.847, 0.161, 5.698], ["Ti", 7.633, 6.041, 5.705], ["Ti", 10.464, 5.066, 5.7], ["Ti", 5.376, 4.079, 5.706], ["N", 7.07, 4.409, 6.912], ["N", 4.243, 5.388, 6.919], ["N", 2.546, 0.49, 6.916], ["N", 1.982, 3.428, 6.915], ["N", 9.333, 6.368, 6.916], ["N", 7.637, 1.47, 6.921], ["N", 4.808, 2.448, 6.917], ["Ti", 8.763, 4.725, 8.11], ["Ti", 6.498, 2.785, 8.122], ["Ti", 4.246, 0.815, 8.124], ["Ti", 3.676, 3.754, 8.123], ["Ti", 5.947, 5.718, 8.125], ["Ti", 1.419, 1.794, 8.125], ["Ti", 11.028, 6.692, 8.13], ["N", 10.466, 5.068, 9.353], ["N", 8.21, 3.1, 9.358], ["N", 5.946, 1.15, 9.357], ["N", 7.63, 6.043, 9.361], ["N", 0.85, 0.156, 9.361], ["N", 5.373, 4.074, 9.362], ["N", 3.109, 2.121, 9.364], ["Ti", 9.329, 6.375, 10.577], ["Ti", 7.074, 4.394, 10.588], ["Ti", 2.001, 3.462, 10.589], ["Ti", 4.801, 2.422, 10.593], ["Ti", 4.27, 5.377, 10.606], ["Ti", 7.651, 1.464, 10.608], ["Ti", 2.511, 0.513, 10.613], ["N", 11.045, 6.713, 11.738], ["N", 6.542, 2.764, 11.808], ["N", 8.77, 4.743, 11.807], ["N", 1.403, 1.761, 11.811], ["N", 5.928, 5.699, 11.832], ["N", 4.244, 0.825, 11.839], ["N", 3.659, 3.773, 11.853], ["Ti", 7.64, 6.049, 12.846], ["Ti", 8.296, 3.091, 12.941], ["Ti", 10.424, 5.148, 12.965], ["Ti", 5.345, 3.98, 12.968], ["Ti", 3.071, 2.148, 13.019], ["Ti", 5.965, 1.188, 13.026], ["Ti", 0.78, 0.021, 13.145], ["N", 4.629, 2.158, 14.4], ["N", 6.864, -0.002, 14.409], ["N", 2.238, 3.863, 14.435], ["N", 1.814, 1.114, 14.495], ["N", 5.144, 5.103, 14.557], ["N", 7.292, 3.072, 14.572], ["N", 7.981, 5.982, 14.693], ["Ti", 7.966, 1.412, 15.65], ["Ti", 8.535, 4.34, 15.672], ["Ti", 5.152, 0.452, 15.675], ["Ti", 6.254, 6.319, 15.68], ["Ti", 3.437, 5.345, 15.703], ["Ti", 2.867, 2.378, 15.717], ["Ti", 5.702, 3.386, 15.724], ["N", 6.272, 1.74, 16.908], ["N", 4.567, 6.644, 16.906], ["N", 9.661, 5.655, 16.915], ["N", 9.087, 2.712, 16.915], ["N", 3.996, 3.707, 16.926], ["N", 3.459, 0.764, 16.932], ["N", 6.836, 4.685, 16.94], ["Ti", 7.977, 5.986, 18.127], ["Ti", 6.832, 0.109, 18.128], ["Ti", 7.396, 3.035, 18.135], ["Ti", 1.745, 1.085, 18.138], ["Ti", 2.312, 4.017, 18.14], ["Ti", 4.575, 2.079, 18.145], ["Ti", 5.127, 5.009, 18.149], ["N", 2.874, 2.39, 19.36], ["N", 3.434, 5.335, 19.361], ["N", 8.53, 4.355, 19.361], ["N", 7.966, 1.411, 19.362], ["N", 6.272, 6.311, 19.363], ["N", 5.139, 0.438, 19.365], ["N", 5.71, 3.376, 19.366], ["Ti", 4.008, 3.699, 20.572], ["Ti", 9.099, 2.725, 20.577], ["Ti", 3.438, 0.764, 20.576], ["Ti", 6.834, 4.68, 20.581], ["Ti", 6.27, 1.74, 20.579], ["Ti", 4.571, 6.64, 20.58], ["Ti", 9.669, 5.659, 20.581], ["N", 10.229, 4.027, 21.804], ["N", 5.137, 5.007, 21.802], ["N", 7.967, 5.986, 21.8], ["N", 6.835, 0.11, 21.803], ["N", 1.745, 1.088, 21.802], ["N", 4.573, 2.068, 21.803], ["N", 7.402, 3.046, 21.801], ["Ti", 5.705, 3.376, 23.034], ["Ti", 8.53, 4.353, 23.035], ["Ti", 3.441, 5.333, 23.034], ["Ti", 6.273, 6.311, 23.035], ["Ti", 5.138, 0.433, 23.034], ["Ti", 7.968, 1.414, 23.035], ["Ti", 2.877, 2.393, 23.033]], "upper_crystal": {"fills_the_heights_above_A": 23.634, "vectors_A": [[2.2622, -1.9591, 0.0], [2.8277, 0.9796, 0.0], [1.6966, -0.3265, 2.4435]], "atoms_A": [["Ti", 4.008, 3.7, 20.58], ["N", 4.008, 3.7, 24.245]]}}, "notes_on_the_results": {"doubts": ["In the transmission's longer slab r²SCAN leaves a force of 0.24 eV/Å on a relaxed atom."]}, "run_times": ["r²SCAN relaxation between two leads, in our DFT code (196 atoms): 512 s on 32 vCPUs (AMD EPYC 9755).", "r²SCAN transmission in our DFT code (280 atoms): 235 s on one H100.", "PBEsol transmission in our DFT code (280 atoms): 228 s on one H100.", "LAK transmission in our DFT code (280 atoms): 284 s on one H100."]}